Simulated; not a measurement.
{"material": "amorphous Ta₅₉Nb₄₁ oxide", "nominal_atomic_percent": {"Nb": 11.71, "O": 71.43, "Ta": 16.86}, "how_its_cells_were_made": "The learned potential PET-MAD-S 1.6 cooled 6 melts of about 98 atoms (starting temperature 4100 to 4300 K) at 89 to 95 K/ps, with its pressure corrected to DFT's, to 45% of their starting temperature, and then to 300 K in a few ps. VASP, in r²SCAN+rVV10 without spin, then relaxed each glass's atoms and volume at 0 K. Springs kept the hot anions from pairing. So fast a quench leaves more disorder than a real glass has, and the composition may really crystallise or unmix.", "cell": "Number 4 of 6. One cell's values scatter about the glass's.", "atoms_in_the_cell": {"Nb": 12, "O": 70, "Ta": 16}, "structure": {"method": "A learned potential's quench, last relaxed in r²SCAN+rVV10 by our DFT code.", "cubic_cell_side_angstrom": 11.246, "positions_angstrom": {"Nb": [[1.39, 0.55, 0.68], [7.06, 11.07, 4.84], [5.85, 3.27, 11.09], [5.55, 8.48, 2.27], [6.47, 0.53, 1.85], [1.72, 2.38, 3.21], [10.14, 4.61, 7.37], [3.21, 1.99, 6.56], [1.19, 6.11, 3.06], [5.69, 7.14, 8.27], [9.9, 10.64, 2.35], [6.58, 2.04, 8.08]], "O": [[8.18, 0.18, 1.45], [0.86, 10.43, 7.54], [5.34, 0.44, 9.0], [0.1, 1.93, 3.85], [4.6, 4.53, 0.41], [10.99, 7.2, 9.37], [7.27, 7.95, 1.57], [0.9, 5.91, 5.02], [1.87, 4.21, 3.38], [7.36, 6.67, 9.03], [9.27, 6.73, 0.17], [1.53, 2.37, 1.29], [9.76, 11.06, 8.57], [7.44, 0.4, 7.76], [8.24, 9.74, 6.07], [7.47, 4.31, 11.01], [2.34, 0.51, 2.61], [5.39, 3.1, 9.35], [2.36, 6.98, 7.55], [10.75, 0.57, 1.25], [10.74, 6.18, 2.44], [2.13, 10.0, 5.01], [3.98, 9.54, 2.84], [7.87, 3.39, 7.96], [3.99, 9.61, 9.43], [7.58, 1.92, 10.0], [6.72, 10.03, 3.23], [3.44, 0.11, 7.07], [1.69, 7.91, 3.18], [7.82, 1.53, 5.54], [1.45, 9.96, 1.22], [6.3, 4.72, 4.6], [4.7, 6.68, 9.71], [5.13, 2.21, 6.86], [9.08, 2.89, 3.29], [8.15, 5.4, 2.3], [2.28, 5.13, 10.03], [5.6, 10.19, 0.83], [6.45, 9.21, 8.34], [10.04, 3.28, 6.02], [0.68, 0.69, 10.07], [1.55, 1.86, 7.5], [4.55, 7.42, 1.1], [10.74, 8.58, 5.71], [9.49, 6.01, 6.37], [2.29, 5.89, 1.48], [10.63, 0.6, 6.01], [7.04, 7.25, 6.14], [0.09, 10.34, 3.62], [8.84, 7.65, 3.94], [4.5, 8.32, 7.07], [9.18, 8.22, 7.77], [6.9, 2.65, 1.62], [3.04, 0.51, 10.94], [2.92, 3.93, 6.63], [8.99, 0.1, 3.92], [0.64, 5.09, 7.64], [9.71, 3.24, 0.35], [5.68, 10.6, 5.94], [2.36, 7.6, 10.48], [3.63, 6.12, 5.0], [6.14, 1.11, 3.59], [10.31, 2.59, 8.7], [8.54, 9.08, 9.96], [5.37, 1.38, 0.36], [5.65, 7.44, 3.76], [9.81, 8.93, 1.71], [9.43, 5.07, 9.12], [2.9, 1.88, 4.76], [5.25, 5.71, 7.16]], "Ta": [[0.39, 10.17, 5.71], [8.3, 9.94, 8.18], [4.62, 10.94, 10.56], [1.5, 6.6, 9.19], [8.85, 7.8, 5.81], [4.71, 10.08, 7.62], [2.16, 9.8, 3.06], [9.06, 7.29, 9.65], [8.89, 3.25, 9.83], [8.46, 3.68, 1.74], [5.6, 6.15, 5.25], [3.48, 6.14, 0.07], [8.91, 7.18, 2.01], [9.57, 1.85, 4.89], [0.14, 0.83, 8.34], [2.31, 5.63, 6.2]]}}, "density": {"method": "The volume that VASP's r²SCAN+rVV10 gave after the learned potential's quench.", "known_error": "It was 4% from the measured density (root mean square) in 45 oxide glasses and dense films.", "g_per_cm3": 5.99}, "thermal_conductivity": {"method": "Calculated by the harmonic theory of Allen and Feldman, in r²SCAN+rVV10 without spin, by our plane-wave PAW DFT code. That relaxed the cell's atoms again at its volume, to 0.003 eV/Å, and found its force constants by perturbation theory, at 500 eV and Γ. They were interpolated to 4×4×4 wavevectors, with the long-ranged forces of the Born charges. A mode's diffusivity sums its couplings to the others by the heat flux, and we gave that sum's delta function a Gaussian's standard deviation of 1.1 meV, which is four spacings of the lower half of the modes. The modes have Bose–Einstein statistics, and the structure is frozen at every temperature. Anharmonicity, the long free paths of sound waves, any electrons' heat and a film's interfaces are left out.", "known_error": "It usually reads low, and it failed its check on films. For about 55 bulk oxide glasses at room temperature, it gave a median 0.8 of the measured value, and 0.65 to 1.1 for eight in ten. About a quarter of those were measured as diffusivities, which we multiplied by our own heat capacities. For 19 oxide and nitride films the median was 0.8 too, but that range was 0.5 to 1.6, and it predicted the changes between one laboratory's films no better than assuming none. In–Zn and In–Ga–Zn oxides read 0.45 to 0.75, and no oxide of Hf or Zr could be checked. Other temperatures are nearly unchecked, and the cold values can be much lower still, as Si₃N₄'s was at 100 K.", "at_300_k_w_per_m_k": 0.684, "along_x_y_and_z_at_300_k_w_per_m_k": [0.719, 0.614, 0.719], "by_temperature_w_per_m_k": {"100 K": 0.362, "150 K": 0.49, "200 K": 0.577, "250 K": 0.639, "300 K": 0.684, "400 K": 0.744, "500 K": 0.779, "600 K": 0.801}}, "dielectric_response": {"method": "Perturbation theory in r²SCAN+rVV10 by our DFT code, on a shifted 2×2×2 mesh, with the ions' part from the harmonic modes at Γ. One soft mode can dominate that part in a cell.", "known_error": "These weren't themselves checked against measurements. In 356 oxide cells both constants were a median 2% above those of a method in VASP, whose static constant erred by about 25% against measured oxides. That one was 1.6 to 1.8 times too high for five of nine films with much La or Zr, and only 0.4 to 0.6 of the four highest measured constants, those of Nb₂O₅, SrTa₂O₆, LaLuO₃ and a bismuth borate.", "electronic_dielectric_constant": 4.31, "static_dielectric_constant": 20.4, "mean_born_charges_e": {"Nb": 6.15, "O": -2.51, "Ta": 6.38}}, "run_times": ["r²SCAN+rVV10 relaxation, perturbation theory with a field and Allen–Feldman sums in our DFT code (98 atoms): 541 s on 16 vCPUs (AMD EPYC)."]}